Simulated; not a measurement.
{"formula": "Ba2MoO3F4", "space_group": "Cc", "property": "lattice thermal conductivity", "of": {"temperature_K": 600}, "method": {"name": "the phonons' Boltzmann equation with three-phonon, four-phonon and isotope scattering, and wave-like tunnelling between branches, on forces from r²SCAN", "program": "The DFT code, phono3py 4.13 and FourPhonon 1.3, with our own scripts for the force constants", "known_error": "In our tests near 300 K, some in PBEsol, crystals that were too anharmonic for this method or had imaginary modes came out at 0.3 to 4 times the measured value."}, "notes": ["The crystal is taken as perfectly ordered, and any mixing of its elements on one kind of site, as in a solid solution, would usually lower the conductivity, and greatly if their masses differ widely.", "An element's sites are numbered in the order in which the structure lists them.", "Wavevectors q are in the reciprocal axes of the conventional cell.", "The remaining notes are on the crystal's structure and ground state.", "In a wide-gap oxide of Ti, V, Nb, Ta, Mo or W, the gap in r²SCAN is typically 0 to 15% below the measured edge of absorption, by our tests."], "caution": "Some of these results are doubtful; see the notes after them.", "values": {"conductivity_W_per_m_K": null}, "structure": {"cell": {"a": 11.421, "b": 9.428, "c": 7.198, "beta": 126.12}, "sites": [["Ba", "4a", 0, 0.1163, 0], ["Ba", "4a", 0.2072, 0.3214, 0.6803], ["Mo", "4a", 0.3839, 0.0343, 0.5581], ["O", "4a", 0.0587, 0.4085, 0.1787], ["O", "4a", 0.2834, 0.1823, 0.394], ["O", "4a", 0.3688, 0.061, 0.795], ["F", "4a", 0.0011, 0.1519, 0.3771], ["F", "4a", 0.1858, 0.0817, 0.8896], ["F", "4a", 0.3176, 0.464, 0.059], ["F", "4a", 0.4613, 0.1675, 0.1899]], "relaxed_in": "r²SCAN", "starting_structure": "a calculated one from the Materials Project"}, "ground_state": {"method": "r²SCAN", "program": "dft", "energy_above_hull_meV_per_atom": 0, "magnetic_order": "none"}, "notes_on_the_results": {"notes": ["The conductivity isn't settled, since at 600 K the calculated widths of its phonons are on average 11.1% of their frequencies, and we trust this perturbation theory only up to 8%. The fitted force constants give no imaginary phonon.", "The solution itself came to 0.91 W/(m K), as a mean over directions. That and the figures below may be far off, and count as no values. In our tests, crystals that were too anharmonic mostly came out at 0.4 to 0.9 times their measured conductivities, but CuI at 4 times. The force constants were fitted to the forces in 142 randomly displaced supercells, with Born charges found by perturbation theory with r²SCAN.", "By direction, the solution came to 0.94 W/(m K) along a, 0.70 along b and 1.29 along c, and its principal values are 0.70, 0.75 and 1.29. The lowest lies along b.", "The heat capacity is 2.50 MJ/(m³ K). In displacements as large as classical thermal motion's, the cubic forces are 24% of the harmonic ones. The strongest bonds set that figure, which says little of a loosely held atom. Over all the modes, most of which carry little heat, the phonons' widths are on average 11.1% of their frequencies. Four-phonon collisions make 21% of the scattering of those that carry the heat.", "Half of the heat is carried by phonons below 46 cm⁻¹, and nine tenths below 733, in a spectrum that reaches 952 and whose widest gap runs from 506 to 644. Half is carried by free paths of over 3.2 nm, in modes that hold 1.00% of the heat capacity. Half is carried by phonons that are faster than 2.3 km/s, and half by those that live longer than 1.6 ps. These medians follow whichever modes still carry the heat, so more scattering can raise them.", "By frequency, in steps of 100 cm⁻¹ from zero, the shares of the heat are 67, 4, 4, 3, 2, 0, 4 and 12%, with 4% above 800. By branch, counted from the lowest at each wavevector, the first 6 carry 20, 24, 18, 1, 1 and 1%, and the other 54 together 35%.", "These are the 8 modes with the largest shares of the heat on this mesh of 350 wavevectors, each with its number of equivalent wavevectors, its frequency, speed and lifetime, and their joint share: branch 3 at q = (1/5, 0, −1/7), ×2, 34 cm⁻¹, 4.3 km/s, 5.1 ps, 2.9%; branch 3 at q = (0, 1/5, 0), ×2, 30 cm⁻¹, 4.0 km/s, 5.3 ps, 2.9%; branch 3 at q = (1/5, 0, 0), ×2, 28 cm⁻¹, 3.8 km/s, 5.9 ps, 2.7%; branch 2 at q = (1/5, 1/5, −1/7), ×4, 25 cm⁻¹, 2.4 km/s, 6.1 ps, 2.0%; branch 3 at q = (1/5, 1/5, −1/7), ×4, 43 cm⁻¹, 3.8 km/s, 2.4 ps, 1.9%; branch 2 at q = (0, 1/5, 0), ×2, 18 cm⁻¹, 2.5 km/s, 9.1 ps, 1.8%; branch 3 at q = (1/5, 1/5, 0), ×4, 43 cm⁻¹, 3.9 km/s, 2.1 ps, 1.7%; branch 3 at q = (0, 0, 1/7), ×2, 37 cm⁻¹, 4.1 km/s, 3.0 ps, 1.6%. The modes nearest Γ also stand for the longer waves that the mesh misses, so their shares, and those of the lowest frequencies, depend on the mesh. The four-phonon rates are sampled at random, so the lifetime and share of a mode that is scattered mostly that way can be far off.", "It would be 15% higher without four-phonon scattering, the same with one isotope of each element, and the same by relaxation times, which treat every collision as resisting the flow. Tunnelling between modes gives 53% of it, or 0.48 W/(m K), which is left out of the shares of the heat above. Our own correction for the longest sound waves, which phono3py's mesh samples poorly, gives 7% of the conductivity. In grains of 100 nm, whose walls scatter every phonon, it is 0.88 W/(m K), or 97% as much. That includes 0.48 W/(m K) of tunnelling, which was calculated again with the walls' scattering added to the modes' widths. Of the heat in those grains, tunnelling aside, half is carried below 48 cm⁻¹ and nine tenths below 742, and the lowest three branches carry 60%. With tunnelling, the conductivity within such a grain is 0.91 W/(m K) along a, 0.67 along b and 1.25 along c. Tunnelling isn't calculated again for the mean values without four-phonon scattering and with one isotope of each element, but is held at 0.48 W/(m K).", "By the fitted force constants, the lowest optical mode at Γ is 60 cm⁻¹, with 54% of its kinetic energy on Ba (49% on Ba2), 21% on Mo and 19% on F; and the lowest mode of the waves that double the cell, at q = (1/2, 1/2, 0), is 39 cm⁻¹, with 52% of its kinetic energy on Ba (26% on Ba2 and 26% on Ba1), 25% on Mo, 11% on O and 11% on F. Under 40 cm⁻¹ the fit can be off by tens of cm⁻¹, and can hide a weak instability. A mode can be low because its atoms are heavy, so these shares needn't show which atom is held most loosely.", "At 600 K its phonons are strongly damped. Heat then also shifts their frequencies, which is left out, and can change the value by a third or more.", "A separate calculation of its harmonic spectrum, by frozen waves, found no imaginary mode at its own wavevectors."]}, "run_times": {"this_property": ["Drawing of randomly displaced supercells: 4 s on 4 vCPUs (Intel Xeon).", "r²SCAN single point, 82 runs: from 6 s (100 atoms, 2 k-points) to 29 s (100 atoms, 4 k-points) on 16 vCPUs, summing to 16 min.", "r²SCAN single point, 64 runs: from 19 s (60 atoms, 2 k-points) to 53 s (60 atoms, 4 k-points) on 4 vCPUs (Intel Xeon), summing to 35 min.", "r²SCAN DFPT permittivity and Born charges with their ground state (20 atoms, 32 k-points, further k-points of its own for the field's response): 50 s on 4 vCPUs (Intel Xeon 6975P-C).", "phono3py and FourPhonon, phonon Boltzmann transport with three-phonon scattering and randomly sampled four-phonon processes, after a fit of force constants to given forces (20 atoms, 350 three-phonon q-points): 12 min on 16 vCPUs (AMD EPYC).", "Together these used 10 vCPU-hours."]}}